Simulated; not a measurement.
{"formula": "Sr2GeO4", "space_group": "Fddd", "property": "Seebeck coefficient against doping and temperature", "of": {"carriers": "electrons"}, "method": {"name": "Boltzmann equation at a constant relaxation time, on r²SCAN's bands with spin–orbit coupling", "program": "The DFT code and BoltzTraP2 26.3.1", "known_error": "In our only tests with gaps over 1 eV in r²SCAN, on three oxides and TiCoSb, whose gaps reach 2.2 eV, it fell short of all 14 measured coefficients, typically by a third."}, "notes": ["BoltzTraP2 interpolated the bands from 173 k-points that symmetry leaves distinct, and misses further points near the edges by about 2 meV.", "Each mass is that of one parabolic band with as many electrons and the same conductivity or Seebeck coefficient.", "The values without an axis are for grains of all orientations side by side.", "While one sign of carrier conducts, the coefficient depends on how the relaxation time changes with energy, and not on its length. The second set of values has scattering in proportion to the density of states, which in doped crystals missed measurements by more, nearly always falling short, and sometimes had the wrong sign.", "The highest power factor is sought among the dopings of 10¹⁷ to 10²¹ per cm³ that give the coefficient the carriers' own sign, and leave the Fermi level within 0.5 eV of the gap.", "Doping only moves the Fermi level in the static crystal's bands, which is crude at 10²¹ per cm³. Phonon drag and polarons are left out, and whether the crystal can be so doped or so heated isn't calculated.", "The remaining notes are on the crystal's structure and ground state.", "The gap in r²SCAN is typically 20 to 30% too narrow, by our tests."], "caution": "Some of these results are doubtful; see the notes after them.", "structure": {"origin_choice": 2, "cell": {"a": 6.574, "b": 10.463, "c": 13.05}, "sites": [["Sr", "16f", 0.125, 0.439, 0.125], ["Ge", "8a", 0.125, 0.125, 0.125], ["O", "32h", 0.0327, 0.2689, 0.4441]], "relaxed_in": "r²SCAN", "starting_structure": "a calculated one from the Alexandria database"}, "values": {"net_doping_per_cm3": [1e+18, 1e+19, 1e+20, 1e+21], "seebeck_coefficient_microvolt_per_K": {"300 K": [-379, -191, -57, null], "600 K": [-469, -274, -107, null], "900 K": [-523, -326, -147, null]}, "seebeck_coefficient_with_scattering_by_density_of_states_microvolt_per_K": {"300 K": [-330, -149, -35, null], "600 K": [-420, -228, -72, null], "900 K": [-472, -277, -104, null]}, "seebeck_coefficient_by_axis_microvolt_per_K": {"a": {"300 K": [-379, -190, -57, null], "600 K": [-469, -274, -107, null], "900 K": [-522, -326, -146, null]}, "b": {"300 K": [-379, -191, -57, null], "600 K": [-469, -275, -107, null], "900 K": [-523, -327, -147, null]}, "c": {"300 K": [-379, -191, -57, null], "600 K": [-469, -274, -108, null], "900 K": [-523, -327, -147, null]}}, "conductivity_over_relaxation_time_1e18_per_ohm_m_s": {"300 K": [0.068, 0.67, 6.4, null], "600 K": [0.066, 0.65, 6.3, null], "900 K": [0.064, 0.63, 6.1, null]}, "conductivity_over_relaxation_time_by_axis_1e18_per_ohm_m_s": {"a": {"300 K": [0.068, 0.68, 6.4, null], "600 K": [0.066, 0.66, 6.3, null], "900 K": [0.064, 0.64, 6.2, null]}, "b": {"300 K": [0.073, 0.73, 6.9, null], "600 K": [0.071, 0.71, 6.8, null], "900 K": [0.069, 0.69, 6.7, null]}, "c": {"300 K": [0.061, 0.61, 5.7, null], "600 K": [0.059, 0.59, 5.7, null], "900 K": [0.058, 0.57, 5.5, null]}}, "fermi_level_above_the_conduction_band_bottom_eV": {"300 K": [-0.05, 0.02, 0.18, null], "600 K": [-0.15, -0.02, 0.17, null], "900 K": [-0.28, -0.09, 0.15, null]}, "conductivity_mass_in_electron_masses": {"300 K": [0.42, 0.42, 0.44, null], "600 K": [0.43, 0.43, 0.45, null], "900 K": [0.44, 0.44, 0.46, null]}, "seebeck_mass_in_electron_masses": {"300 K": [0.41, 0.41, 0.42, null], "600 K": [0.41, 0.41, 0.42, null], "900 K": [0.42, 0.42, 0.42, null]}, "highest_power_factor_over_relaxation_time_1e10_W_per_m_K2_s": {"300 K": 2.7, "600 K": 7.4, "900 K": 13}, "doping_at_that_power_factor_per_cm3": {"300 K": 2e+19, "600 K": 7e+19, "900 K": 1e+20}, "seebeck_coefficient_at_that_power_factor_microvolt_per_K": {"300 K": -131, "600 K": -133, "900 K": -134}, "gap_of_these_bands_eV": 4.17}, "ground_state": {"method": "r²SCAN", "program": "dft", "energy_above_hull_meV_per_atom": 22, "magnetic_order": "none"}, "notes_on_the_results": {"notes": ["The bands have a gap of 4.17 eV, against a gap of 4.17 eV without spin–orbit coupling.", "Within 0.3 eV of their bottom, the conduction bands have minima at Γ (one valley).", "A null Seebeck coefficient at one doping is where the Fermi level would lie over 0.5 eV beyond the gap, which wasn't calculated.", "The remaining notes are on the crystal's structure and ground state.", "The crystal lies 22 meV per atom above another structure of this formula, one from the Materials Project in space group Pna2_1."]}, "run_times": {"this_property": ["r²SCAN+SOC single point with band energies, 3 runs (14 atoms, 45 k-points): from 9 s (bands at 42 k-points) to 34 s (bands at 138 k-points) on 16 vCPUs (AMD EPYC), summing to 58 s.", "BoltzTraP2, band interpolation and Boltzmann transport (14 atoms, 14 bands, 173 irreducible k-points): 5 s on 4 vCPUs (AMD EPYC).", "BoltzTraP2, band interpolation and search for valleys (14 atoms, 14 bands, 173 irreducible k-points): 3 s on 4 vCPUs (AMD EPYC).", "Together these used 16 vCPU-minutes."]}}